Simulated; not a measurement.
{"formula": "Sr2Mg5Zn3", "space_group": "Cmc2_1", "property": "orbital make-up of the electronic states", "method": {"name": "r²SCAN, with Löwdin's projections of the states", "program": "our DFT code", "known_error": "In our tests on 61 crystals, our DFT code and VASP agreed within 0.05 eV on a centre and 1 point on a share nine times in ten, but another choice of orbitals often changes a share by 10 to 60% of itself, and typically moves a centre by 0.1 eV, or by 0.3 for an early metal's d and 0.7 for a metal's p."}, "notes": ["Our DFT code projects the states on free atoms' orbitals, made orthogonal by Löwdin's method, and our own script averages over energy, so counts and shares are approximate.", "A shell's centre is the mean energy of the middle 80% of its filled states, over all its element's atoms, and its marks are the means around their 10% and 90% points. Its count includes its share of the bonds, so a formally empty shell has one too.", "In our tests against measurement (in arXiv:1505.05245 and arXiv:2007.11150), r²SCAN put the d states of Zn and Cd 1.6 to 3.2 eV too high.", "Energies are from the Fermi level, and states are counted down to −17 eV. A shell may have gaps between its marks, so its centre is a mean and needn't be a level. Weight in a distant band can pull a mark far out, and the centre too.", "Densities of states are of both spins, and are converged to about 5%, except beside narrow peaks and in dips. Those at the Fermi level are averaged over about 0.1 eV, so beside a steep edge they take in its tail.", "The empty d shell of Sr is projected on for the shares, and not for the counts.", "The d shell of Sr is wide enough to take in part of the neighbours' states, so its weight at the Fermi level can be too high."], "caution": "Some of these results are doubtful; see the notes after them.", "structure": {"cell": {"a": 4.649, "b": 28.032, "c": 7.593}, "sites": [["Sr", "4a", 0, 0.0223, 0], ["Sr", "4a", 0, 0.3226, 0.0582], ["Mg", "4a", 0, 0.0988, 0.3692], ["Mg", "4a", 0, 0.2094, 0.2504], ["Mg", "4a", 0, 0.2094, 0.8668], ["Mg", "4a", 0, 0.3686, 0.5393], ["Mg", "4a", 0, 0.4412, 0.1739], ["Zn", "4a", 0, 0.1148, 0.7503], ["Zn", "4a", 0, 0.2667, 0.5592], ["Zn", "4a", 0, 0.4529, 0.795]], "relaxed_in": "r²SCAN", "starting_structure": "a calculated one from the Alexandria database"}, "values": {"filled_shells": {"Zn 3d": {"electrons_per_atom": 10.0, "centre_eV": -7.3, "lower_mark_eV": -7.4, "upper_mark_eV": -7.2}}, "states_at_the_fermi_level_per_eV_per_atom": 0.59, "mean_states_per_eV_per_atom_in_ranges_from_the_fermi_level": {"−1.5 to 0 eV": 0.47, "−0.3 to 0 eV": 0.57, "0 to 0.3 eV": 0.6, "0 to 1.5 eV": 0.41}, "shares_at_the_fermi_level_percent": {"Sr 4d": 38, "the rest": 62}, "states_at_the_fermi_level_per_eV_per_atom_of_its_element": {"Sr 4d": 1.13, "Zn 3d": 0.005}}, "ground_state": {"method": "r²SCAN", "program": "our DFT code", "energy_above_hull_meV_per_atom": 51, "magnetic_order": "none"}, "notes_on_the_results": {"notes": ["Within 1.5 eV of the Fermi level the density of states, per eV and atom and averaged over about 0.1 eV, is highest (0.61) at −0.30 eV. It stays above half of that from −2.48 to +1.13 eV, which reaches beyond those 1.5 eV. Within 1.5 eV of the Fermi level it is lowest (0.27) at +1.30 eV.", "The rest of the states lies in shells that aren't named, such as most elements' outer s, or in no orbital, as between the atoms. At the Fermi level it is so large that the named shells are a poor description. Most metals' empty p shells aren't projected on, so their neighbours' counts and shares take in part of that weight."]}, "run_times": {"this_property": ["Our DFT code, r²SCAN single point with density of states, 2 runs (20 atoms, 320 k-points, 1,764-point k-mesh for the density of states): 5.1 to 9.1 min each on 16 vCPUs (Intel Xeon).", "Of these, the runs added for the analysis of the shells (methods run: r²SCAN) used 2.4 vCPU-hours.", "Of these, the runs added for the analysis of the Fermi level (methods run: r²SCAN) used 81 vCPU-minutes.", "A calculation may also rest on runs that weren't added for it."]}}